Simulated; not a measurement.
{"formula": "Bi2Ga4O9", "space_group": "Pbam", "property": "Raman spectrum", "method": {"name": "harmonic modes at Γ, from force constants, Born charges and Raman tensors by perturbation theory in r²SCAN, with Placzek's formula for a powder's areas at 532 nm and 300 K, off resonance", "program": "The DFT code, with our own scripts for the modes, their symmetries and their areas", "known_error": "In our tests on 40 insulators, half of 110 measured Raman lines were met within 1.4%, and nine in ten within 7%; none of those crystals had an imaginary mode at Γ."}, "notes": ["Strongest means of largest area. Widths aren't calculated, and a narrow line may stand taller.", "Only a few kinds of bond are examined in naming a mode's motion, so it may also stretch others.", "The vibrations are calculated without spin–orbit coupling, which can shift them with such heavy atoms.", "The remaining notes are on the crystal's structure and ground state.", "With spin–orbit coupling a gap in r²SCAN is usually too narrow, so it needn't be nearer the real one than the gap without."], "caution": "Some of these results are doubtful; see the notes after them.", "structure": {"cell": {"a": 7.965, "b": 8.311, "c": 5.906}, "sites": [["Bi", "4g", 0.1748, 0.3297, 0], ["Ga", "4e", 0, 0, 0.2582], ["Ga", "4h", 0.1493, 0.6632, 0.5], ["O", "2d", 0, 0.5, 0.5], ["O", "4g", 0.1473, 0.0685, 0], ["O", "4h", 0.1321, 0.0926, 0.5], ["O", "8i", 0.1301, 0.7929, 0.2433]], "relaxed_in": "r²SCAN", "starting_structure": "a measured one from the Crystallography Open Database"}, "values": {"lines_allowed_by_symmetry": 42, "strongest_line_cm-1": null, "strongest_line_percent_of_area": null, "strongest_line_efficiency_1e-9_per_cm_per_sr": null, "total_efficiency_1e-9_per_cm_per_sr": null, "lines": [{"frequency_cm-1": 65, "symmetry": "B2g", "area_percent_of_strongest": null, "kinetic_energy_and_motion": "Bi 87%"}, {"frequency_cm-1": 66, "symmetry": "B3g", "area_percent_of_strongest": null, "kinetic_energy_and_motion": "Bi 89%"}, {"frequency_cm-1": 90, "symmetry": "Ag", "area_percent_of_strongest": null, "kinetic_energy_and_motion": "Bi 98%"}, {"frequency_cm-1": 96, "symmetry": "Ag", "area_percent_of_strongest": null, "kinetic_energy_and_motion": "Bi 89%"}, {"frequency_cm-1": 101, "symmetry": "B1g", "area_percent_of_strongest": null, "kinetic_energy_and_motion": "Bi 81%, O 16%"}, {"frequency_cm-1": 122, "symmetry": "B1g", "area_percent_of_strongest": null, "kinetic_energy_and_motion": "Bi 87%"}, {"frequency_cm-1": 135, "symmetry": "B3g", "area_percent_of_strongest": null, "kinetic_energy_and_motion": "Ga 57%, O 42%"}, {"frequency_cm-1": 157, "symmetry": "B2g", "area_percent_of_strongest": null, "kinetic_energy_and_motion": "Ga 90%"}, {"frequency_cm-1": 174, "symmetry": "B3g", "area_percent_of_strongest": null, "kinetic_energy_and_motion": "Ga 88%"}, {"frequency_cm-1": 182, "symmetry": "B2g", "area_percent_of_strongest": null, "kinetic_energy_and_motion": "Ga 74%, O 26%"}, {"frequency_cm-1": 202, "symmetry": "Ag", "area_percent_of_strongest": null, "kinetic_energy_and_motion": "Ga 88%"}, {"frequency_cm-1": 209, "symmetry": "B1g", "area_percent_of_strongest": null, "kinetic_energy_and_motion": "Ga 78%"}, {"frequency_cm-1": 214, "symmetry": "B2g", "area_percent_of_strongest": null, "kinetic_energy_and_motion": "O 48%, Ga 47%"}, {"frequency_cm-1": 216, "symmetry": "B3g", "area_percent_of_strongest": null, "kinetic_energy_and_motion": "Ga 67%, O 30%"}, {"frequency_cm-1": 233, "symmetry": "B1g", "area_percent_of_strongest": null, "kinetic_energy_and_motion": "O 84%"}, {"frequency_cm-1": 238, "symmetry": "Ag", "area_percent_of_strongest": null, "kinetic_energy_and_motion": "O 86%"}, {"frequency_cm-1": 292, "symmetry": "B2g", "area_percent_of_strongest": null, "kinetic_energy_and_motion": "Ga 57%, O 37%"}, {"frequency_cm-1": 294, "symmetry": "Ag", "area_percent_of_strongest": null, "kinetic_energy_and_motion": "Ga 81%, O 19%"}, {"frequency_cm-1": 297, "symmetry": "B3g", "area_percent_of_strongest": null, "kinetic_energy_and_motion": "Ga 66%, O 30%"}, {"frequency_cm-1": 302, "symmetry": "B1g", "area_percent_of_strongest": null, "kinetic_energy_and_motion": "Ga 71%, O 27%"}, {"frequency_cm-1": 323, "symmetry": "Ag", "area_percent_of_strongest": null, "kinetic_energy_and_motion": "O 73%, Ga 24%"}, {"frequency_cm-1": 335, "symmetry": "B3g", "area_percent_of_strongest": null, "kinetic_energy_and_motion": "O 99%; stretches Ga–O"}, {"frequency_cm-1": 347, "symmetry": "B2g", "area_percent_of_strongest": null, "kinetic_energy_and_motion": "O 94%; stretches Ga–O"}, {"frequency_cm-1": 350, "symmetry": "Ag", "area_percent_of_strongest": null, "kinetic_energy_and_motion": "Ga 54%, O 46%"}, {"frequency_cm-1": 357, "symmetry": "B1g", "area_percent_of_strongest": null, "kinetic_energy_and_motion": "Ga 90%"}, {"frequency_cm-1": 359, "symmetry": "Ag", "area_percent_of_strongest": null, "kinetic_energy_and_motion": "O 72%, Ga 27%"}, {"frequency_cm-1": 376, "symmetry": "B1g", "area_percent_of_strongest": null, "kinetic_energy_and_motion": "O 72%, Ga 28%"}, {"frequency_cm-1": 436, "symmetry": "B3g", "area_percent_of_strongest": null, "kinetic_energy_and_motion": "O 96%; stretches Ga–O"}, {"frequency_cm-1": 442, "symmetry": "Ag", "area_percent_of_strongest": null, "kinetic_energy_and_motion": "O 93%; stretches Ga–O"}, {"frequency_cm-1": 473, "symmetry": "B2g", "area_percent_of_strongest": null, "kinetic_energy_and_motion": "O 96%; stretches Ga–O"}, {"frequency_cm-1": 474, "symmetry": "B1g", "area_percent_of_strongest": null, "kinetic_energy_and_motion": "O 99%"}, {"frequency_cm-1": 511, "symmetry": "B2g", "area_percent_of_strongest": null, "kinetic_energy_and_motion": "O 93%; stretches Ga–O"}, {"frequency_cm-1": 539, "symmetry": "B3g", "area_percent_of_strongest": null, "kinetic_energy_and_motion": "O 97%; stretches Ga–O"}, {"frequency_cm-1": 559, "symmetry": "B1g", "area_percent_of_strongest": null, "kinetic_energy_and_motion": "O 95%; stretches Ga–O"}, {"frequency_cm-1": 566, "symmetry": "B1g", "area_percent_of_strongest": null, "kinetic_energy_and_motion": "O 97%; stretches Ga–O"}, {"frequency_cm-1": 583, "symmetry": "Ag", "area_percent_of_strongest": null, "kinetic_energy_and_motion": "O 97%; stretches Ga–O"}, {"frequency_cm-1": 609, "symmetry": "B3g", "area_percent_of_strongest": null, "kinetic_energy_and_motion": "O 92%; stretches Ga–O"}, {"frequency_cm-1": 623, "symmetry": "B2g", "area_percent_of_strongest": null, "kinetic_energy_and_motion": "O 94%; stretches Ga–O"}, {"frequency_cm-1": 699, "symmetry": "Ag", "area_percent_of_strongest": null, "kinetic_energy_and_motion": "O 96%; stretches Ga–O"}, {"frequency_cm-1": 711, "symmetry": "B1g", "area_percent_of_strongest": null, "kinetic_energy_and_motion": "O 94%; stretches Ga–O"}, {"frequency_cm-1": 777, "symmetry": "Ag", "area_percent_of_strongest": null, "kinetic_energy_and_motion": "O 96%; stretches Ga–O"}, {"frequency_cm-1": 791, "symmetry": "B1g", "area_percent_of_strongest": null, "kinetic_energy_and_motion": "O 95%; stretches Ga–O"}], "optical_modes_by_where_symmetry_allows_them": {"Raman": "12Ag + 12B1g + 9B2g + 9B3g", "infrared": "8B1u + 14B2u + 14B3u", "neither Raman nor infrared": "9Au"}, "mean_electronic_permittivity": 4.3}, "measured": ["The measured highest infrared-active phonon that isn't an LO mode is 851 cm⁻¹, by infrared absorption, on a powder (Rüscher et al., Diffusion Fundamentals, 2010).", "A measured frequency includes anharmonicity, which a harmonic one leaves out, and a mode that the measurement doesn't see can lie higher."], "ground_state": {"method": "r²SCAN", "program": "dft", "energy_above_hull_meV_per_atom": 0, "magnetic_order": "none"}, "notes_on_the_results": {"notes": ["By the unsettled areas, the line of largest area, at 96 cm⁻¹ and of symmetry Ag, has an efficiency of 301 × 10⁻⁹ per cm and steradian, and 27% of the area of all the lines. Together, they have 1116 × 10⁻⁹ per cm and steradian.", "No strongest line or area counts as a value, since the structure is unstable as calculated.", "In the vibration at 96 cm⁻¹, with the largest move of an atom taken as 0.1 Å, the first-order changes of length include 0.00 to +0.02 Å for Ga–O (1.80 to 2.01 Å long, and changing most at 1.80) and −0.02 to +0.08 Å for Bi–O (2.14 to 2.44 Å long, and changing most at 2.44).", "An imaginary frequency means that in r²SCAN the crystal would distort along that vibration. Moving the atoms along the vibration at 39i cm⁻¹ would lower the space group to P2_12_12.", "An imaginary mode, Au at 39i cm⁻¹, isn't Raman-active, and so isn't among the lines.", "Its harmonic spectrum, by frozen waves, has a mode of 39i cm⁻¹ at Γ, so the crystal may distort at 0 K, and all of this is for the undistorted structure.", "The remaining notes are on the crystal's structure and ground state.", "The ground state's band edges weren't searched for again with spin–orbit coupling, so its gap with that may be too wide.", "Without spin–orbit coupling, a wide gap in r²SCAN of an oxide of Bi is typically within about 10% of the measured edge of absorption."]}, "run_times": {"this_property": ["r²SCAN DFPT Γ-point phonons, permittivity and Born charges with their ground state (30 atoms, 24 k-points, further k-points of its own for the field's response): 2.5 min on 16 vCPUs (Intel Xeon).", "r²SCAN DFPT Γ-point phonons with their ground state (30 atoms, 96 k-points): 7.5 min on 16 vCPUs (Intel Xeon).", "r²SCAN DFPT Raman tensors and χ⁽²⁾ with their ground state (30 atoms, 12 k-points, 80-point k-mesh for the density and further k-points of its own for the field's response): 3.9 min on 16 vCPUs (AMD EPYC).", "Together these used 3.7 vCPU-hours."]}}